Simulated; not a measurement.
{"formula": "SnTe", "space_group": "Pm-3m", "property": "optical response and colour of a metal", "method": {"name": "r²SCAN+rVV10", "program": "dft", "known_error": "In our tests on 21 metals, its reflectance near 633 nm missed the measured one by 4 percentage points in the median, but by 19 to 28 in copper, TiN and AuAl₂, and in an earlier test by 38 in VN."}, "notes": ["The spectrum is that of independent particles, without local fields or spin–orbit coupling. The free electrons' damping isn't calculated, but taken as 0.1 eV. The transitions between bands are smeared by 0.1 eV, and their lifetimes, which would smooth peaks and dips, are left out.", "A reflectance is a flat surface's at normal incidence, and the colour is that of its mirror reflection in daylight. They and ε are means over polarisations. The film is free-standing and has that mean ε, and the sunlight is AM1.5G. The sphere is far smaller than the wavelength, and a value for a range is a mean over photon energy. The dip is the lowest clear local minimum from 390 to 750 nm, and its place is only rough.", "The lowest plasmon is taken as the first energy at which ε₁ rises through zero with an ε₂ under 2, or under 5 if that zero is sharp. The strongest peak of energy loss can lie far higher. Over 8 eV ε₁ often grazes zero, so the plasmon can be many eV wide, and another zero could have counted. Its energy hasn't been tested against measurement.", "The remaining notes are on the crystal's structure and ground state.", "A real form can lie above another if it is made at high pressure or temperature. DFT can also misrank two forms, as r²SCAN puts rutile above anatase, and hcp Co above bcc."], "structure": {"cell": {"a": 3.855}, "sites": [["Sn", "1a", 0, 0, 0], ["Te", "1b", 0.5, 0.5, 0.5]], "relaxed_in": "r²SCAN+rVV10", "starting_structure": "a calculated one from the Materials Project"}, "values": {"unscreened_plasma_energy_of_free_electrons_eV": 6.77, "lowest_plasmon_eV": 15.55, "interband_onset_eV": null, "reflectance_percent": {"450 nm": 70, "550 nm": 57, "633 nm": 45, "650 nm": 43}, "permittivity_at_633_nm": {"ε1": 14, "ε2": 16}, "dip_in_reflectance": {"wavelength_nm": 660, "reflectance_percent": 42}, "interband_ε2": {"0.5 eV": 16, "0.75 eV": 16, "1 eV": 14, "1.25 eV": 16, "1.5 eV": 20, "2 eV": 17, "3 eV": 27, "5 eV": 2.9}, "colour_CIELAB": {"L*": 79, "a*": -3, "b*": -12, "C*": 12}, "sunlight_absorbed_by_an_opaque_piece_percent": 37, "daylight_through_a_10_nm_film_percent": 14, "absorption_of_a_small_sphere_in_water_um2_per_um3": {"400 to 700 nm": 6.6, "700 to 1350 nm": 6.9}, "mean_interband_ε2_from_800_to_2500_nm": 16}, "ground_state": {"method": "r²SCAN+rVV10", "program": "dft", "energy_above_hull_meV_per_atom": 286, "magnetic_order": "none"}, "notes_on_the_results": {"notes": ["The mean ε₁ first rises through zero at 1.64 eV, but with an ε₂ of 17 that is too damped to count as a plasmon. The lowest zero that is sharp, or has little loss, is the plasmon at 15.55 eV.", "Up to 8 eV, the mean ε₂ of the transitions between bands has local peaks of 21 at 1.4 eV, 45 at 2.6 eV and 4.3 at 5.5 eV. It is already over 1 at 0.3 eV, the lowest energy that is looked at, so no onset is given. A clear window, in which it stays under 1 just above the plasmon, is looked for only where the plasmon lies under 5 eV.", "Between 0.5 and 5 eV, a small sphere of it in water absorbs with its most prominent peak at 1.72 eV, where its cross-section for each volume is 10 μm² per μm³ and ε is 2.4 + 15i. By 5 eV that cross-section has risen further, to 102. The sphere's plasmon needs ε₁ near −3.5 and a small ε₂.", "The remaining notes are on the crystal's structure and ground state.", "The crystal lies 286 meV per atom above another structure of this formula, a measured one (COD 4031692) in space group Fm-3m."]}, "run_times": {"this_property": ["r²SCAN+rVV10 single point with independent-particle optics (2 atoms, 11×11×11 k-mesh, 17 empty bands): 18 s on 4 vCPUs (AMD EPYC)."]}}